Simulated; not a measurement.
{"formula": "MoIr3Al2", "space_group": "P4/mmm", "property": "Bader charges", "method": {"name": "r²SCAN, with Bader's analysis of the density", "program": "our DFT code", "known_error": "In our tests on over 100 crystals, our DFT code's and VASP's mean charges of an element differed by 0.01 e in the median, and by about 0.3 e at most, in perchlorates, where our DFT code's match a calculation with all the electrons."}, "notes": ["Sites are numbered by element in the order of the structure's list, and are given only where an element's atoms differ by 0.05 e or more.", "A Bader charge is not an oxidation state: in a salt it's usually smaller, and in an alloy it also counts how the atoms share the space.", "Our own script averages the atoms' charges, and gives any maximum of the density on a bond between two like atoms of a non-metal or metalloid to those atoms.", "Electrons between the atoms, as in an electride, count as an atom's unless the density has a maximum there.", "The values leave out spin–orbit coupling."], "structure": {"cell": {"a": 2.882, "c": 10.006}, "sites": [["Mo", "1a", 0, 0, 0], ["Ir", "1d", 0.5, 0.5, 0.5], ["Ir", "2h", 0.5, 0.5, 0.1868], ["Al", "2g", 0, 0, 0.3437]], "relaxed_in": "r²SCAN", "starting_structure": "a calculated one from the Alexandria database"}, "values": {"mean_charges_e": {"Mo": 0.96, "Ir": -1.84, "Al": 2.29}, "charges_of_unlike_sites_e": {"Ir1": -2.33, "Ir2": -1.6}, "mean_basin_volumes_Å3": {"Mo": 13.0, "Ir": 20.7, "Al": 4.0}}, "ground_state": {"method": "r²SCAN", "program": "our DFT code", "energy_above_hull_meV_per_atom": 21, "magnetic_order": "none"}, "run_times": {"this_property": ["Our DFT code, r²SCAN single point with Bader charges (6 atoms, 1,014 k-points): 11 s on 4 vCPUs (AMD EPYC)."]}}